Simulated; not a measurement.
{"formula": "Y2RhIrAl", "space_group": "Imm2", "property": "electron–phonon coupling and superconductivity", "method": {"name": "Harmonic phonons and their coupling to the electrons by linear response in PBEsol, with spin–orbit coupling, and then the isotropic Eliashberg equations, with an assumed μ* of 0.13, the conventional value (arXiv:cond-mat/9604124), which we take at the phonons' root mean square energy", "program": "dft", "known_error": "In our tests on 11 heavy superconductors it gave 0.4 to 3.4 times the measured transition temperatures, and typically 0.8 times."}, "notes": ["The mesh of phonons stands for a supercell 12 Å wide. The electrons' smearing of 0.4 eV, with which the phonons were calculated, can hide a weak charge-density wave. For the sums over the Fermi surface, the phonons and their coupling were interpolated onto a much denser mesh.", "Our own script gets the gap at 0 K, which is Δ and not 2Δ, from the isotropic transition by Mitrović's fit, the coherence length from that gap, and the penetration depth from λ and the plasma energy, as means over directions for a crystal without defects.", "It's in PBEsol since we don't run r²SCAN's linear response with spin–orbit coupling."], "caution": "Some of these results are doubtful; see the notes after them.", "values": {"electron_phonon_coupling_lambda": 0.44, "lambda_by_the_element_that_moves": {"Y": 0.16, "Rh": 0.1, "Ir": 0.12, "Al": 0.05}, "three_lowest_branches_share_of_lambda_percent": 29, "most_strongly_coupled_share_of_the_zone_that_gives_half_of_lambda_percent": 37, "superconducting_temperature_K": 0.47, "superconducting_temperature_at_other_mu_star_K": {"0.10": 0.96, "0.16": 0.19}, "superconducting_temperature_anisotropic_K": 0.62, "superconducting_temperature_by_mcmillans_formula_K": 0.54, "superconducting_temperature_by_allen_and_dynes_formula_K": 0.55, "superconducting_gap_meV": 0.072, "london_penetration_depth_nm": 78, "coherence_length_nm": 760, "sommerfeld_coefficient_with_phonon_enhancement_mJ_per_K2_per_mol_of_formula_units": 8.5, "states_of_both_spins_at_fermi_level_per_eV_per_atom": 0.5, "plasma_energy_eV": 3.0, "root_mean_square_fermi_speed_1e6_m_per_s": 0.37, "coupling_weighted_logarithmic_mean_phonon_energy_meV": 14, "coupling_weighted_root_mean_square_phonon_energy_meV": 16, "lambda_times_mean_square_phonon_energy_meV2": 120, "phonon_energy_below_which_half_of_lambda_lies_meV": 14, "highest_phonon_energy_meV": 45}, "structure": {"cell": {"a": 4.077, "b": 8.465, "c": 5.833}, "sites": [["Y", "4d", 0, 0.3019, 0], ["Rh", "2a", 0, 0, 0.2526], ["Ir", "2a", 0, 0, 0.7408], ["Al", "2b", 0, 0.5, 0.4956]], "relaxed_in": "r²SCAN", "starting_structure": "a calculated one from the Open Quantum Materials Database"}, "ground_state": {"method": "r²SCAN", "program": "dft", "energy_above_hull_meV_per_atom": 0, "magnetic_order": "none"}, "notes_on_the_results": {"notes": ["The values aren't for the structure given, but for the one to which it relaxes again in PBEsol without spin–orbit coupling, where its volume is 2.4% smaller.", "The anisotropic transition temperature is from equations that let the gap vary over the Fermi surface, and follow the density of states away from the Fermi level. At a quarter of that temperature, the middle 90% of the states at the Fermi level have gaps of 0.051 to 0.125 meV, a spread of 87% of their mean. With a transition under 1 K, that spread is unsure, and isn't among the values.", "With an eighth of the points on the mesh for the Fermi surface, λ comes out within 1%, and the transition within 0.1 K. The full mesh's density of states is within 3% of the converged one. The phonons' own mesh wasn't refined. At q = (0, 0.5, 0.5) and q = (0.5, 0.5, 0) in the reciprocal axes of the cell that is given, where a distortion would double the primitive cell, the phonons are merely interpolated, so an instability there could be missed."]}, "run_times": {"this_property": ["PBEsol single point, 2 runs (5 atoms): 8 s (96 k-points) and 24 s (864 k-points) on 4 vCPUs (Intel Xeon).", "PBEsol relaxation (5 atoms, 576 k-points, 6 steps): 22 s on 4 vCPUs (Intel Xeon).", "PBEsol+SOC DFPT electron–phonon coupling with its ground state, Boltzmann resistivity and Eliashberg equations (5 atoms, 432 k-points, 16-point q-mesh, 8,192-point fine k- and q-mesh): 3.9 h on 60 vCPUs (Intel Xeon).", "Together these used 236 vCPU-hours."]}}